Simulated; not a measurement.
{"formula": "Cs2CdCr4O14·2H2O", "space_group": "P-1", "property": "electronic permittivity and Born charges", "method": {"name": "HSE06 perturbation theory, with the ions held, on the structure from r²SCAN", "program": "dft", "known_error": "In our tests of HSE06 on 19 crystals without moments, the electronic permittivity was typically 2% from the measured one, and at worst 35% too low, but no tested crystal was molecular or hydrogen-bonded."}, "notes": ["The indices and the reflectance, at normal incidence, hold well below the gap and above the vibrations, and the polarisability is by Clausius and Mossotti's relation. A single permittivity is a mean over directions, and the single index and the reflectance follow from the mean electronic permittivity. The principal indices are listed lowest first, and the birefringence is their spread.", "Tensors have x along a and y in the plane of a and b, and a Born tensor is that of the atom at its site's listed position, with a row for each direction of the field. An element's sites are numbered in the structure's order.", "The structure's stability wasn't tested in HSE06.", "The remaining notes are on the crystal's structure and ground state.", "In a chromate or an alkali metal's vanadate, the gap in r²SCAN can be too wide, as four were by 15 to 23% in our tests."], "structure": {"cell": {"a": 7.542, "b": 7.968, "c": 8.042, "alpha": 90.99, "beta": 117.77, "gamma": 97.03}, "sites": [["Cs", "2i", 0.2647, 0.6679, 0.7422], ["Cd", "1a", 0, 0, 0], ["Cr", "2i", 0.262, 0.1724, 0.4944], ["Cr", "2i", 0.2894, 0.6496, 0.2436], ["O", "2i", 0.111, 0.5731, 0.2856], ["O", "2i", 0.1036, 0.1596, 0.2698], ["O", "2i", 0.1709, 0.267, 0.6101], ["O", "2i", 0.2257, 0.1879, 0.9572], ["O", "2i", 0.2344, 0.8151, 0.1246], ["O", "2i", 0.3026, 0.9897, 0.5651], ["O", "2i", 0.3356, 0.51, 0.1261], ["O", "2i", 0.5067, 0.7072, 0.4637], ["H", "2i", 0.1924, 0.2082, 0.8264], ["H", "2i", 0.2414, 0.3004, 0.0181]], "relaxed_in": "r²SCAN", "starting_structure": "a calculated one from the Materials Project"}, "values": {"electronic_permittivity": 2.82, "refractive_index": 1.68, "principal_refractive_indices": [1.641, 1.669, 1.726], "birefringence": 0.085, "reflectance_below_the_gap": 0.064, "electronic_polarisability_Å3_per_formula_unit": 38.1, "electronic_permittivity_tensor": [[2.8, 0, 0.1], [0, 2.76, 0.08], [0.1, 0.08, 2.89]], "born_charges_e": [{"site": "Cs", "mean": 1.45, "tensor": [[1.56, -0.04, -0.09], [0.03, 1.42, -0.2], [-0.08, -0.13, 1.35]]}, {"site": "Cd", "mean": 2.87, "tensor": [[2.23, -0.04, 0.37], [-0.38, 2.94, -0.17], [0.19, 0.23, 3.43]]}, {"site": "Cr1", "mean": 3.22, "tensor": [[3.53, 0.31, 0.06], [0.16, 2.98, 0.15], [0.95, 0.59, 3.16]]}, {"site": "Cr2", "mean": 3.2, "tensor": [[3.07, -0.11, 0.95], [0.08, 3.14, 0.57], [-0.02, -0.14, 3.4]]}, {"site": "O1", "mean": -1.12, "tensor": [[-1.99, -0.73, 0.3], [-0.81, -0.72, 0.1], [0.46, 0.22, -0.66]]}, {"site": "O2", "mean": -1.53, "tensor": [[-0.71, -0.07, -0.43], [0.01, -0.65, -0.16], [-0.45, -0.23, -3.21]]}, {"site": "O3", "mean": -1.29, "tensor": [[-1.8, 0.55, 0.99], [0.47, -0.87, -0.42], [0.73, -0.35, -1.2]]}, {"site": "O4", "mean": -1.25, "tensor": [[-1.12, -0.19, 0.3], [-0.11, -1.18, -0.25], [0.16, -0.21, -1.44]]}, {"site": "O5", "mean": -1.36, "tensor": [[-0.66, 0.63, -0.46], [0.39, -2.05, 0.89], [-0.31, 1.06, -1.37]]}, {"site": "O6", "mean": -0.96, "tensor": [[-0.49, 0.14, -0.07], [0.16, -2.03, 0.57], [-0.08, 0.37, -0.37]]}, {"site": "O7", "mean": -1.34, "tensor": [[-1.07, 0.7, 0.4], [0.89, -1.7, -0.9], [0.52, -0.76, -1.24]]}, {"site": "O8", "mean": -1.81, "tensor": [[-2.44, -1.16, -1.51], [-1.03, -1.09, -0.77], [-1.64, -0.86, -1.92]]}, {"site": "H1", "mean": 0.66, "tensor": [[0.63, 0.15, -0.64], [0.02, 0.22, 0.01], [-0.28, -0.15, 1.13]]}, {"site": "H2", "mean": 0.69, "tensor": [[0.37, -0.17, 0.01], [-0.07, 1.05, 0.49], [-0.03, 0.48, 0.66]]}]}, "ground_state": {"method": "r²SCAN", "program": "dft", "energy_above_hull_meV_per_atom": 0, "magnetic_order": "none"}, "run_times": {"this_property": ["HSE06 single point (27 atoms, 18 k-points): 25 s on 16 vCPUs (AMD EPYC).", "HSE06 DFPT permittivity and Born charges with their ground state (27 atoms, 18 k-points, further k-points of its own for the field's response): 78 s on 32 vCPUs (AMD EPYC).", "Together these used 48 vCPU-minutes."]}}